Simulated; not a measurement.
{"formula": "LaCuOSe", "space_group": "P4/nmm", "property": "an insulator's quasiparticle gap, with spin–orbit coupling", "method": {"name": "G₀W₀ with spin–orbit coupling, starting from the crystal as relaxed in r²SCAN", "program": "dft", "run_in": "G₀W₀ with spin–orbit coupling", "as_run": ["G₀W₀ from r²SCAN, by the DFT code, on the structure that r²SCAN relaxed in the DFT code, with the screening's full dependence on frequency and without phonons. Each band edge is then moved as spin–orbit coupling moves it in r²SCAN. G₀W₀'s gap includes the effect of the self-energy's off-diagonal terms."], "by_quantity": ["band gap, least direct gap: G₀W₀ from r²SCAN, plus r²SCAN's shift by spin–orbit coupling"], "in_general": "One step of many-body perturbation theory corrects the band edges, usually r²SCAN's. With elements beyond Ni, each then moves as spin–orbit coupling moves it in r²SCAN. Excitons and phonons are left out. On 23 heavy-atom crystals it missed measured gaps by 0.2 eV on average and 0.9 at worst, mostly too wide. Beyond those, CsF's was 0.8 too narrow. Those tests extrapolated the basis, where this calculation takes the DFT code's correction for it, and their errors needn't hold where compact d or f levels form a band edge. None of these tests had the self-energy's off-diagonal terms. The DFT code calculates the quasiparticle levels, and r²SCAN's with and without the coupling. Our own scripts extrapolate the first in k-points, apply the DFT code's correction for the incomplete basis and the effect of its off-diagonal terms, interpolate them onto the crystal's denser bands, and add the coupling's effect.", "caveats": ["No parameter was fitted to measurement, but r²SCAN is G₀W₀'s usual start here because it came nearest to measured gaps in tests, which may have included this crystal."]}, "caution": "Some of these results are doubtful; see the notes after them.", "values": {"band_gap_by_G₀W₀_plus_r²SCAN's_shift_by_spin–orbit_coupling_in_eV": 2.77, "least_direct_gap_by_G₀W₀_plus_r²SCAN's_shift_by_spin–orbit_coupling_in_eV": 2.77, "excess_of_the_least_direct_gap_over_the_band_gap_by_G₀W₀_plus_r²SCAN's_shift_by_spin–orbit_coupling_in_eV": 0}, "structure": {"origin_choice": 2, "cell": {"a": 4.057, "c": 8.815}, "sites": [["La", "2c", 0.25, 0.25, 0.3596], ["Cu", "2a", 0.75, 0.25, 0], ["O", "2b", 0.75, 0.25, 0.5], ["Se", "2c", 0.25, 0.25, 0.8331]], "relaxed_in": "r²SCAN", "starting_structure": "a measured one from the Crystallography Open Database"}, "notes_on_the_results": {"notes": ["G₀W₀ from r²SCAN, by the DFT code, on the structure that r²SCAN relaxed in the DFT code, with the screening's full dependence on frequency and without phonons. Each band edge is then moved as spin–orbit coupling moves it in r²SCAN. G₀W₀'s gap includes the effect of the self-energy's off-diagonal terms.", "Band gap in G₀W₀, with spin–orbit coupling: 2.77 eV, direct, at Γ. Without the coupling the band gap is 2.82 eV. The steps and the error that follow are of that gap.", "In r²SCAN, G₀W₀'s two edge states lie 2.06 eV apart. With bare exact exchange in place of r²SCAN's exchange and correlation they would lie 11.1 eV apart, so screening and the bands' mixing together take back 8.3 eV. The quasiparticles' weights Z are 0.74 at the top and 0.80 at the bottom. G₀W₀ changes the order of the bands at the bottom's k-point: in r²SCAN another state there starts 0.22 eV lower, but G₀W₀ lifts it further.", "Convergence: 50 k-points, with the screening and the empty bands cut off at 100 eV, give an unconverged 2.46 eV between the two states that form the edges once the basis is corrected, but before the bands mix. Extrapolating the mesh, from 16 and 50 points, changes that by 0.00 eV. The DFT code's own correction for the incomplete basis, taken from two further runs on that finer mesh, one without it and one with it and with the program's own choice of bands and screening cutoff, changes it by +0.43 eV. The self-energy's off-diagonal terms, which let the bands mix, are from one more run on that mesh, with more bands, and change the gap by −0.07 eV. The numerical error is about ±0.25 eV, mostly from the basis. That error's share from the basis isn't measured for this crystal, but is taken as 40% of the correction, and at least 0.25 eV. That of the mixing is taken as 1% of the gap.", "r²SCAN can mix the empty f levels of La with the d levels, which the off-diagonal terms can undo. The weights Z, the gaps between the same states and any remark on the bands' order are for the states before they mix. The compact d and f levels of Cu and La converge very slowly with the basis in GW, so where they form a band edge, the gap rests on the DFT code's correction for that basis, and may be off by a few tenths of an eV. G₀W₀'s conduction bottom may be another state than r²SCAN's. So any part of the coupling's effect that comes from lowering that bottom, and not from raising the valence top, may not apply.", "The self-energy's off-diagonal terms, which G₀W₀ usually leaves out, are included here. They change its band gap by −0.07 eV, and that figure may be off by an amount that isn't measured for this crystal."], "on_the_method": {"caveats": ["r²SCAN can mix the empty f levels of La with the d levels, which the off-diagonal terms can undo. The weights Z, the gaps between the same states and any remark on the bands' order are for the states before they mix. The compact d and f levels of Cu and La converge very slowly with the basis in GW, so where they form a band edge, the gap rests on the DFT code's correction for that basis, and may be off by a few tenths of an eV.", "The self-energy's off-diagonal terms, which G₀W₀ usually leaves out, are included here. They change its band gap by −0.07 eV, and that figure may be off by an amount that isn't measured for this crystal.", "The numerical error is about ±0.25 eV, mostly from the basis. That error's share from the basis isn't measured for this crystal, but is taken as 40% of the correction, and at least 0.25 eV. That of the mixing is taken as 1% of the gap."], "uncertainty_of_the_calculation": {"band gap": "0.25 eV"}}}, "run_times": {"this_calculation": ["G₀W₀@r²SCAN quasiparticle energies with their ground state, 2 runs (8 atoms, 381 bands, 100 eV screening cutoff): 11 s (16 k-points) and 37 s (50 k-points) on 4 vCPUs (AMD EPYC).", "G₀W₀@r²SCAN quasiparticle energies without the basis correction, with their ground state (8 atoms, 50 k-points, 381 bands, 100 eV screening cutoff): 41 s on 4 vCPUs (Intel Xeon).", "G₀W₀@r²SCAN quasiparticle energies with the basis correction, with their ground state (8 atoms, 50 k-points, 283 bands, 100 eV screening cutoff): 49 s on 4 vCPUs (Intel Xeon).", "G₀W₀@r²SCAN quasiparticle energies with the basis correction and off-diagonal terms, with their ground state (8 atoms, 50 k-points, 342 bands, 100 eV screening cutoff): 98 s on 16 vCPUs (Intel Xeon).", "r²SCAN single point with band energies (8 atoms, 64 k-points, bands at 12 k-points): 5 s on 4 vCPUs (AMD EPYC).", "r²SCAN+SOC single point with band energies (8 atoms, 64 k-points, with a search for the band edges over many further k-points): 10 s on 16 vCPUs (AMD EPYC).", "Together these used 38 vCPU-minutes."]}}